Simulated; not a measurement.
{"formula": "CsMn4Cl9", "space_group": "I4_1/a", "property": "dielectric response", "method": {"name": "r²SCAN+U+rVV10 (U = 1.7 eV on Mn) finite displacements for the vibrations and the Born charges, by forces and Berry phases, and HSE06 perturbation theory for the electronic permittivity, at 0 K, in its magnetic order and averaged over that order's domains", "program": "dft", "known_error": "In our tests of this method on magnetic insulators in which HSE06 gave a value, most of them with a U, the electronic permittivity was typically 5% from the measured one (12 crystals, whose mean errors reached 10%), and the static one typically 7% (15, many measured at room temperature, whose mean errors reached 21%)."}, "notes": ["Perturbation theory here doesn't take r²SCAN with spin, so the electronic permittivity is HSE06's, on the same structure.", "The indices and the reflectance, at normal incidence, hold well below the gap and above the vibrations, and the polarisability is by Clausius and Mossotti's relation. A single permittivity is a mean over directions, and the single index and the reflectance follow from the mean electronic permittivity. The principal indices are listed lowest first, and the birefringence is their spread.", "Tensors have x along a and y in the plane of a and b, and a Born tensor is that of the atom at its site's listed position, with a row for each direction of the field. An element's sites are numbered in the structure's order.", "The listed frequencies are harmonic, at Γ and transverse, with each degenerate set given once. Stability away from Γ wasn't calculated.", "The remaining notes are on the crystal's structure and ground state.", "In our tests on five chlorides and bromides, the gap in r²SCAN with a U was up to 1.5 eV too narrow.", "r²SCAN+U+rVV10 can choose the wrong magnetic order, or give one to a crystal that really has none."], "structure": {"origin_choice": 2, "cell": {"a": 11.589, "c": 10.295}, "sites": [["Cs", "4a", 0, 0.25, 0.125], ["Mn", "16f", 0.1039, 0.0431, 0.6319], ["Cl", "4b", 0, 0.25, 0.625], ["Cl", "16f", 0.0971, 0.0428, 0.3808], ["Cl", "16f", 0.1022, 0.051, 0.8706]], "relaxed_in": "r²SCAN+U+rVV10 (U = 1.7 eV on Mn)", "starting_structure": "a calculated one from the Materials Project"}, "values": {"static_permittivity": 7.67, "electronic_permittivity": 3.07, "ionic_permittivity": 4.6, "refractive_index": 1.75, "principal_refractive_indices": [1.75, 1.755, 1.755], "birefringence": 0.006, "reflectance_below_the_gap": 0.075, "electronic_polarisability_Å3_per_formula_unit": 33.7, "static_permittivity_tensor": [[8.01, 0, 0], [0, 8.01, 0], [0, 0, 7.0]], "electronic_permittivity_tensor": [[3.08, 0, 0], [0, 3.08, 0], [0, 0, 3.06]], "born_charges_e": [{"site": "Cs", "mean": 1.42, "tensor": [[1.4, 0.03, 0], [-0.03, 1.4, 0], [0, 0, 1.46]]}, {"site": "Mn", "mean": 2.24, "tensor": [[2.18, -0.05, 0.29], [-0.03, 2.32, 0.32], [0.18, 0.34, 2.22]]}, {"site": "Cl1", "mean": -1.33, "tensor": [[-1.74, 0.03, 0], [-0.03, -1.74, 0], [0, 0, -0.5]]}, {"site": "Cl2", "mean": -1.13, "tensor": [[-1.22, 0.12, -0.09], [0.11, -1.06, -0.17], [-0.05, -0.11, -1.12]]}, {"site": "Cl3", "mean": -1.13, "tensor": [[-1.19, -0.3, -0.18], [-0.27, -0.88, -0.04], [-0.13, -0.14, -1.34]]}], "infrared_active_frequencies_cm-1": [48, 51, 70, 77, 93, 100, 102, 113, 128, 145, 155, 167, 202, 204, 219, 223, 240, 245, 252, 256], "permittivity_that_each_adds": [0.4, 0.49, 0.08, 0.11, 0.0, 1.03, 0.01, 0.16, 0.08, 0.28, 0.17, 0.08, 0.82, 0.1, 0.36, 0.24, 0.02, 0.01, 0.06, 0.08], "other_optical_frequencies_cm-1": [44, 46, 61, 67, 70, 77, 81, 87, 94, 97, 102, 103, 106, 113, 117, 127, 130, 131, 144, 148, 149, 165, 175, 177, 188, 200, 202, 211, 214, 220, 227, 228, 230, 240, 241, 247, 258, 258, 264, 274], "highest_polar_longitudinal_frequency_cm-1": 290}, "ground_state": {"method": "r²SCAN+U+rVV10", "program": "dft", "energy_above_hull_meV_per_atom": 0, "magnetic_order": "antiferromagnetic"}, "notes_on_the_results": {"notes": ["Of the 4.60 that the ions add to the mean permittivity, 1.03 comes from the vibration at 100 cm⁻¹ (kinetic energy 62% Cl and 38% Mn), 0.82 from that at 202 cm⁻¹ (70% Cl and 30% Mn) and 0.49 from that at 51 cm⁻¹ (76% Cs, 13% Cl and 11% Mn). The lowest vibration that adds 0.1 or more is at 48 cm⁻¹ (73% Cs, 17% Cl and 10% Mn), and adds 0.40. The polar vibrations' mean frequency, weighted by what each adds and taken over inverse squares, is 89 cm⁻¹.", "The lowest optical vibration's kinetic energy is 95% Cs, and the highest one's 55% Cl and 45% Mn.", "The structure's symmetry forbids piezoelectricity.", "For comparison, the crystal was relaxed again and calculated wholly in PBEsol, with a U of 3.9 eV on Mn, without dispersion forces. Its volume there is 1.3% larger. Its gap on the k-mesh is then 4.21 eV. That gives a mean electronic permittivity of 3.26 and a static one of 9.24, with the lowest vibration at 34 cm⁻¹. That relaxation, and any run in PBEsol with phonons or Berry phases, count in this record's times, but not in its values."]}, "run_times": {"this_property": ["r²SCAN+U+rVV10 finite-difference Γ-point phonons with their ground state (56 atoms, 8 k-points, spin-polarised): 18 min on 16 vCPUs (AMD EPYC).", "r²SCAN+U+rVV10 single point with Berry-phase polarisation, 43 runs (56 atoms, 12 k-points, spin-polarised): 30 s to 2.6 min each on 16 vCPUs, summing to 55 min.", "HSE06 single point (56 atoms, 2 k-points, spin-polarised): 55 s on 16 vCPUs (Intel Xeon).", "HSE06 DFPT permittivity and Born charges with their ground state (56 atoms, 2 k-points, further k-points of its own for the field's response, spin-polarised): 12 min on 32 vCPUs (Intel Xeon).", "PBEsol+U single point, 2 runs (56 atoms, spin-polarised): 14 s (8 k-points) and 32 s (36 k-points) on 16 vCPUs (AMD EPYC).", "PBEsol+U relaxation (56 atoms, 8 k-points, spin-polarised, 5 steps): 32 s on 16 vCPUs (AMD EPYC).", "PBEsol+U single point with band energies, 2 runs (56 atoms, 36 k-points, spin-polarised): 59 s (bands at 19 k-points) and 2.4 min (bands at 52 k-points) on 16 vCPUs (AMD EPYC).", "PBEsol+U DFPT Γ-point phonons, permittivity and Born charges with their ground state (56 atoms, 8 k-points, further k-points of its own for the field's response, spin-polarised): 15 min on 16 vCPUs (Intel Xeon).", "Together these used 31 vCPU-hours."]}}